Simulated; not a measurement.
{"formula": "C30H20Cl2", "space_group": "P-1", "property": "electric field gradients and quadrupole couplings", "method": {"name": "r²SCAN+rVV10", "program": "dft", "known_error": "In our tests on 74 crystals, 83 quadrupole couplings of various elements lay typically 10% from the measured ones, and within 25% four times in five, though small ones can be far off."}, "notes": ["The gradients are for atoms at rest. Vzz is the tensor's principal value of largest size. A coupling is the size of eQVzz/h, for the isotope's tabulated quadrupole moment Q (Stone, IAEA, INDC(NDS)-0833, 2021). A site's number counts its element's sites in the structure's order.", "Our tests had no ²H. Where water or a CH₃, NH₃ or NH₄ group turns, a measured coupling is an average, and can be far smaller."], "caution": "The crystal's structure or ground state is in some doubt; see the notes after the results.", "structure": {"cell": {"a": 6.736, "b": 9.436, "c": 9.454, "alpha": 66.69, "beta": 72.81, "gamma": 79.1}, "sites": [["C", "2i", 0.0174, 0.0395, 0.3097], ["C", "2i", 0.0774, 0.7848, 0.085], ["C", "2i", 0.1097, 0.3051, 0.1867], ["C", "2i", 0.1004, 0.5898, 0.3435], ["C", "2i", 0.0973, 0.6434, 0.7683], ["C", "2i", 0.1193, 0.3788, 0.5947], ["C", "2i", 0.1388, 0.1874, 0.8559], ["C", "2i", 0.1652, 0.1469, 0.2274], ["C", "2i", 0.1887, 0.9069, 0.6459], ["C", "2i", 0.1925, 0.6766, 0.1821], ["C", "2i", 0.2184, 0.4681, 0.437], ["C", "2i", 0.2331, 0.2658, 0.7009], ["C", "2i", 0.2507, 0.7487, 0.6815], ["C", "2i", 0.4395, 0.437, 0.3682], ["C", "2i", 0.4692, 0.7048, 0.6235], ["H", "2i", 0.063, 0.9168, 0.3394], ["H", "2i", 0.1501, 0.8462, 0.9615], ["H", "2i", 0.1385, 0.5198, 0.801], ["H", "2i", 0.2278, 0.3869, 0.1213], ["H", "2i", 0.231, 0.1055, 0.9346], ["H", "2i", 0.3056, 0.9896, 0.5808], ["H", "2i", 0.3569, 0.653, 0.1335], ["H", "2i", 0.3995, 0.2447, 0.6588], ["H", "2i", 0.4323, 0.1993, 0.4346], ["H", "2i", 0.4677, 0.4639, 0.6956], ["Cl", "2i", 0.425, 0.0814, 0.1733]], "relaxed_in": "r²SCAN+rVV10", "starting_structure": "a measured one from the Crystallography Open Database"}, "values": {"sites": {"C1": {"Vzz_1e21_V_per_m2": 2.59, "asymmetry": 0.25}, "C2": {"Vzz_1e21_V_per_m2": 3.22, "asymmetry": 0.16}, "C3": {"Vzz_1e21_V_per_m2": 2.55, "asymmetry": 0.27}, "C4": {"Vzz_1e21_V_per_m2": 2.58, "asymmetry": 0.13}, "C5": {"Vzz_1e21_V_per_m2": 2.84, "asymmetry": 0.01}, "C6": {"Vzz_1e21_V_per_m2": 2.59, "asymmetry": 0.12}, "C7": {"Vzz_1e21_V_per_m2": 3.08, "asymmetry": 0.18}, "C8": {"Vzz_1e21_V_per_m2": -3.55, "asymmetry": 0.78}, "C9": {"Vzz_1e21_V_per_m2": 2.74, "asymmetry": 0.19}, "C10": {"Vzz_1e21_V_per_m2": 2.8, "asymmetry": 0.35}, "C11": {"Vzz_1e21_V_per_m2": 2.33, "asymmetry": 0.29}, "C12": {"Vzz_1e21_V_per_m2": 2.91, "asymmetry": 0.34}, "C13": {"Vzz_1e21_V_per_m2": 2.69, "asymmetry": 0.25}, "C14": {"Vzz_1e21_V_per_m2": 2.4, "asymmetry": 0.52}, "C15": {"Vzz_1e21_V_per_m2": 2.63, "asymmetry": 0.49}, "H1": {"Vzz_1e21_V_per_m2": 2.87, "asymmetry": 0.07, "isotope": "2H", "quadrupole_coupling_size_MHz": 0.198, "highest_NQR_line_MHz": 0.152}, "H2": {"Vzz_1e21_V_per_m2": 2.87, "asymmetry": 0.05, "isotope": "2H", "quadrupole_coupling_size_MHz": 0.199, "highest_NQR_line_MHz": 0.152}, "H3": {"Vzz_1e21_V_per_m2": 2.85, "asymmetry": 0.07, "isotope": "2H", "quadrupole_coupling_size_MHz": 0.197, "highest_NQR_line_MHz": 0.151}, "H4": {"Vzz_1e21_V_per_m2": 2.89, "asymmetry": 0.07, "isotope": "2H", "quadrupole_coupling_size_MHz": 0.2, "highest_NQR_line_MHz": 0.153}, "H5": {"Vzz_1e21_V_per_m2": 2.87, "asymmetry": 0.06, "isotope": "2H", "quadrupole_coupling_size_MHz": 0.198, "highest_NQR_line_MHz": 0.152}, "H6": {"Vzz_1e21_V_per_m2": 2.93, "asymmetry": 0.08, "isotope": "2H", "quadrupole_coupling_size_MHz": 0.202, "highest_NQR_line_MHz": 0.155}, "H7": {"Vzz_1e21_V_per_m2": 2.9, "asymmetry": 0.07, "isotope": "2H", "quadrupole_coupling_size_MHz": 0.2, "highest_NQR_line_MHz": 0.154}, "H8": {"Vzz_1e21_V_per_m2": 2.87, "asymmetry": 0.05, "isotope": "2H", "quadrupole_coupling_size_MHz": 0.199, "highest_NQR_line_MHz": 0.152}, "H9": {"Vzz_1e21_V_per_m2": 2.86, "asymmetry": 0.07, "isotope": "2H", "quadrupole_coupling_size_MHz": 0.198, "highest_NQR_line_MHz": 0.152}, "H10": {"Vzz_1e21_V_per_m2": 2.82, "asymmetry": 0.07, "isotope": "2H", "quadrupole_coupling_size_MHz": 0.195, "highest_NQR_line_MHz": 0.149}, "Cl": {"Vzz_1e21_V_per_m2": 34.2, "asymmetry": 0.12, "Vzz_axis": "towards a neighbouring C", "isotope": "35Cl", "quadrupole_coupling_size_MHz": 67.6, "highest_NQR_line_MHz": 33.9}}}, "ground_state": {"method": "r²SCAN+rVV10", "program": "dft", "energy_above_hull_meV_per_atom": 180, "magnetic_order": "none"}, "notes_on_the_results": {"notes": ["By Löwdin's projections, Cl's p orbital along the axis of Vzz holds 1.28 electrons, and the two across it 1.94 each on average. These counts move charge from anions to cations, so they compare only between sites with like neighbours, and to about 0.03 electron. In our tests such counts followed large changes of a gradient, but not always those of about 10%.", "The remaining notes are on the crystal's structure and ground state.", "Its volume ends 7% smaller than in the measured structure from which it began. The calculation leaves out thermal and zero-point expansion.", "In our tests on crystals of molecules, so narrow a gap in r²SCAN+rVV10 was typically 25 to 40% narrower than HSE06's, which may itself be too narrow."]}, "run_times": {"this_property": ["r²SCAN+rVV10 single point with electric field gradients (52 atoms, 80 k-points): 24 s on 16 vCPUs (AMD EPYC).", "r²SCAN+rVV10 single point (52 atoms, 80 k-points): 38 s on 16 vCPUs (AMD EPYC).", "Together these used 17 vCPU-minutes."]}}